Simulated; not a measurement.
{"formula": "La6Mg23Sb", "space_group": "Fm-3m", "property": "orbital make-up of the electronic states", "method": {"name": "r²SCAN, with Löwdin's projections of the states", "program": "our DFT code", "known_error": "In our tests on 61 crystals, our DFT code and VASP agreed within 0.05 eV on a centre and 1 point on a share nine times in ten, but another choice of orbitals often changes a share by 10 to 60% of itself, and typically moves a centre by 0.1 eV, or by 0.3 for an early metal's d and 0.7 for a metal's p."}, "notes": ["Our DFT code projects the states on free atoms' orbitals, made orthogonal by Löwdin's method, and our own script averages over energy, so counts and shares are approximate.", "A shell's centre is the mean energy of the middle 80% of its filled states, over all its element's atoms, and its marks are the means around their 10% and 90% points. Its count includes its share of the bonds, so a formally empty shell has one too.", "Energies are from the Fermi level, and states are counted down to −12 eV, or −17 for La 5d, Sb 5s and Sb 5p. A shell may have gaps between its marks, so its centre is a mean and needn't be a level. Weight in a distant band can pull a mark far out, and the centre too.", "Densities of states are of both spins, and are converged to about 5%, except beside narrow peaks and in dips. Those at the Fermi level are averaged over about 0.1 eV, so beside a steep edge they take in its tail.", "The d shell of La is wide enough to take in part of the neighbours' states, so its weight in the filled states and at the Fermi level can be too high.", "The f shell of La is empty in the free atom, so its count is mixed in from other states, and its weight in the filled states and at the Fermi level depends much on the projection.", "These states are calculated without spin–orbit coupling, which would split Sb 5p."], "caution": "Some of these results are doubtful; see the notes after them.", "values": {"filled_shells": {"La 5d": {"electrons_per_atom": 2.9, "centre_eV": -1.31, "lower_mark_eV": -3.3, "upper_mark_eV": -0.2}, "La 4f": {"electrons_per_atom": 0.1, "centre_eV": -0.97, "lower_mark_eV": -2.6, "upper_mark_eV": -0.1}, "Sb 5s": {"electrons_per_atom": 1.5, "centre_eV": -9.05, "lower_mark_eV": -9.1, "upper_mark_eV": -8.1}, "Sb 5p": {"electrons_per_atom": 3.6, "centre_eV": -2.29, "lower_mark_eV": -2.9, "upper_mark_eV": -1.3}}, "states_at_the_fermi_level_per_eV_per_atom": 0.63, "mean_states_per_eV_per_atom_in_ranges_from_the_fermi_level": {"−1.5 to 0 eV": 0.58, "−0.3 to 0 eV": 0.57, "0 to 0.3 eV": 0.49, "0 to 1.5 eV": 0.64}, "shares_at_the_fermi_level_percent": {"La 5d": 47, "La 4f": 3, "the rest": 50}, "states_at_the_fermi_level_per_eV_per_atom_of_its_element": {"La 5d": 1.47, "La 4f": 0.099, "Sb 5s": 0.01, "Sb 5p": 0.059}}, "structure": {"cell": {"a": 14.712}, "sites": [["La", "24e", 0.2832, 0, 0], ["Mg", "4a", 0, 0, 0], ["Mg", "24d", 0, 0.25, 0.25], ["Mg", "32f", 0.1239, 0.1239, 0.1239], ["Mg", "32f", 0.328, 0.328, 0.328], ["Sb", "4b", 0.5, 0.5, 0.5]], "relaxed_in": "r²SCAN", "starting_structure": "a measured one from the Crystallography Open Database"}, "ground_state": {"method": "r²SCAN", "program": "our DFT code", "energy_above_hull_meV_per_atom": 0, "magnetic_order": "none"}, "notes_on_the_results": {"notes": ["Within 1.5 eV of the Fermi level the density of states, per eV and atom and averaged over about 0.1 eV, is highest (1.06) at the upper end of that range. Within 1.5 eV of the Fermi level it is lowest (0.39) at −1.45 eV.", "The rest of the states lies in shells that aren't named, such as most elements' outer s, or in no orbital, as between the atoms. At the Fermi level it is so large that the named shells are a poor description. Most metals' empty p shells aren't projected on, so their neighbours' counts and shares take in part of that weight."]}, "run_times": {"this_property": ["Our DFT code, r²SCAN single point with density of states (30 atoms, 5×5×5 k-mesh, 8×8×8 k-mesh for the density of states): 45 s on 16 vCPUs (AMD EPYC)."]}}